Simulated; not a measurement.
{"formula": "Tl3ScSb2Se6", "space_group": "C2/m", "property": "electric field gradients and quadrupole couplings", "method": {"name": "r²SCAN+rVV10", "program": "dft", "known_error": "In our tests on 74 crystals, 83 quadrupole couplings of various elements lay typically 10% from the measured ones, and within 25% four times in five, though small ones can be far off."}, "notes": ["The gradients are for atoms at rest. Vzz is the tensor's principal value of largest size. A coupling is the size of eQVzz/h, for the isotope's tabulated quadrupole moment Q (Stone, IAEA, INDC(NDS)-0833, 2021). A site's number counts its element's sites in the structure's order.", "Spin–orbit coupling is left out, which can move the gradients at and beside Tl and Sb. In our tests it moved some heavy elements' by next to nothing, and Bi's in Bi₂Se₃ by over half.", "We haven't compared a gradient at Tl1 and Tl2 with measurement, so the known error doesn't cover it.", "The remaining notes are on the crystal's structure and ground state.", "Without spin–orbit coupling, a narrow gap in r²SCAN+rVV10 of a compound of Sb, Te, Hg or Tl can be too wide as well as too narrow.", "With spin–orbit coupling a gap in r²SCAN+rVV10 is usually too narrow, so it needn't be nearer the real one than the gap without."], "structure": {"cell": {"a": 7.092, "b": 12.274, "c": 7.919, "beta": 107.35}, "sites": [["Tl", "2a", 0, 0, 0], ["Tl", "4g", 0, 0.3309, 0], ["Sc", "2d", 0, 0.5, 0.5], ["Sb", "4h", 0, 0.1665, 0.5], ["Se", "4i", 0.2491, 0, 0.7058], ["Se", "8j", 0.2277, 0.3401, 0.7041]], "relaxed_in": "r²SCAN+rVV10", "starting_structure": "a calculated one from the Alexandria database"}, "values": {"sites": {"Tl1": {"Vzz_1e21_V_per_m2": -8.13, "asymmetry": 0.65}, "Tl2": {"Vzz_1e21_V_per_m2": -7.43, "asymmetry": 0.23}, "Sc": {"Vzz_1e21_V_per_m2": 0.48, "asymmetry": 0.27, "isotope": "45Sc", "quadrupole_coupling_size_MHz": 2.55, "highest_NQR_line_MHz": 0.543}, "Sb": {"Vzz_1e21_V_per_m2": -1.35, "asymmetry": 0.06, "Vzz_axis": "at 57° to its shortest bond (to Se)", "isotope": "121Sb", "quadrupole_coupling_size_MHz": 17.8, "highest_NQR_line_MHz": 5.33}, "Se1": {"Vzz_1e21_V_per_m2": -14.2, "asymmetry": 0.05}, "Se2": {"Vzz_1e21_V_per_m2": -14.4, "asymmetry": 0.02}}}, "ground_state": {"method": "r²SCAN+rVV10", "program": "dft", "energy_above_hull_meV_per_atom": 1, "magnetic_order": "none"}, "notes_on_the_results": {"notes": ["By Löwdin's projections, Sb's p orbital along the axis of Vzz holds 0.80 electrons, and the two across it 0.79 each on average. These counts move charge from anions to cations, so they compare only between sites with like neighbours, and to about 0.03 electron. In our tests an imbalance of under 0.2 electron followed the gradient poorly."]}, "run_times": {"this_property": ["r²SCAN+rVV10 single point with electric field gradients (12 atoms, 135 k-points): 14 s on 16 vCPUs (Intel Xeon).", "r²SCAN+rVV10 single point (12 atoms, 135 k-points): 20 s on 16 vCPUs (Intel Xeon).", "Together these used 9.1 vCPU-minutes."]}}